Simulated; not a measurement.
{"step": "CO2* → CO* + O*", "face": "PtSi(011)", "about": "Part of a network of reactions for the thermal atomic layer deposition of PtSi on itself. The slab was cut from the crystal at rev-vdW-DF2's lattice (a = 5.657, b = 3.626, c = 5.967 Å), and is 8.2 Å thick, with its lowest 50% of atoms held and Si outermost. In rev-vdW-DF2 it had the lowest surface energy of 37 endings of 9 low-index faces that aren't polar, each in its smallest cell, at chemical potentials midway between those of the film's equilibria with its two neighbouring solids. In rev-vdW-DF2's tests of this slab with Cl, CO and an adatom, a finer k-mesh than the energies' moved an energy of adsorption by up to 0.02 eV (1.4%), and more held layers by 0.11 eV (9.7%), where the percentages are of those energies' mean size.", "method": "Plane-wave PAW DFT in our DFT code. rev-vdW-DF2 made the structures and vibrations, from starts that learned potentials proposed, and r²SCAN+rVV10, optB88-vdW and RPBE are single points on those structures. optB88-vdW is close kin to rev-vdW-DF2, so their agreement shows little, and RPBE has no dispersion, so it binds large fragments too weakly. A star marks what is adsorbed. Each fragment is alone in its cell on a clean face, where a film that grows is crowded and rough. Energies are electronic, with no zero-point energy unless they say so. The slab is Pt48Si48, with its lowest 48 atoms held, in a cell of 1.58 nm² by 25 Å, with a dipole correction. Its k-mesh is 2×2 shifted for structures and 2×2 shifted for energies, which are extrapolated from a Gaussian smearing of 0.2 eV. Each energy had a search for lower electronic states. rev-vdW-DF2's also tested for a magnet, and the other methods have spin only where it found one. Wavenumbers are with the slab held still, so by the reduced mass the stretch of a bond to one of its atoms is too low, by up to about half where that atom is much the lighter. Reactants and products are each at their lowest found, and apart, from runs that aren't among those timed here. Free molecules and solids were relaxed in rev-vdW-DF2 too, in cells and meshes of their own, and each method has one cutoff for them and the slab. Atoms count as bonded within 1.22 times the sum of their covalent radii plus 0.1 Å, and hollows of different stacking aren't told apart.", "search": "The learned potential PET-MAD began 18 scans and 40 guesses with the bonds half made, and refined the lowest, which it also tried at 24 other places. Another learned potential climbed from 32 copies of the lowest tops. DFT tried 1 of the lowest paths, and a lower one may exist. Moves between sites and conformers are taken to be faster than the step. One calculator jumped between all these structures, which is the likely cause of any warning on its trajectory's energy.", "known_errors": ["Against 15 barriers of small molecules on Ru, Rh, Ir and NiAl, derived from measurements (three are those of functionals that match molecular beams, one of them RPBE), the mean absolute error was 0.41 eV (46% of the mean size) in rev-vdW-DF2, 0.50 (55%) in r²SCAN+rVV10, 0.35 (39%) in optB88-vdW and 0.16 (18%) in RPBE. On average rev-vdW-DF2 put the 7 from the gas 0.56 eV (77%) too low, the 5 splittings on the surface 0.29 eV (31%) too low and the 3 recombinations 0.28 eV (22%) too high. In rev-vdW-DF2, 29 differences between them of over 0.2 eV (0.87 on average) were 58% off, and 86% had the right sign. So rev-vdW-DF2 missed our pass mark (0.2 eV and 25%, with differences under 50% off and 85% right in sign). RPBE met it. Trends between faces are barely tested. No measured case had a halogen, a precursor or a large ligand, or was on Mo or a silicide.", "A random 162 steps were searched again on PET-MAD alone, about three times as hard and from another seed. In rev-vdW-DF2 its top was over 0.1 eV lower (about 14% of a typical barrier) in 24, and that much higher in 11. Only 10 of the lower ones were converged saddles that lead to the products, and those were at most 0.5 eV lower.", "As a test of the program alone, VASP made r²SCAN+rVV10 single points on the same structures for 1099 steps of smaller fragments without spin. Its barriers differed from our DFT code's by a mean 0.004 eV (0.6% of their mean size), and by at most 0.03."], "outcome": "The top is a saddle that was converged on DFT's forces, with a negative curvature along its mode. DFT relaxations from its two sides gave the structures before and after it. Those could stop at 0.05 eV/Å, so either may be a shelf and no true minimum.", "top_above_the_reactants_eV": {"rev-vdW-DF2": 0.35, "r²SCAN+rVV10": 0.35, "optB88-vdW": 0.29, "RPBE": 0.31, "range": "0.06 eV, 18% of their mean size (0.06 eV without RPBE)"}, "top_above_the_free_molecule_eV": {"rev-vdW-DF2": -0.14, "r²SCAN+rVV10": -0.35, "optB88-vdW": -0.23, "RPBE": 0.31, "range": "0.66 eV, 256% of their mean size (0.21 eV without RPBE)", "signs": "differ, but only by RPBE's"}, "reaction_energy_eV": {"rev-vdW-DF2": 0.21, "r²SCAN+rVV10": 0.15, "optB88-vdW": 0.11, "RPBE": 0.22, "range": "0.11 eV, 64% of their mean size (0.10 eV without RPBE)", "signs": "agree"}, "rates": {"about": "By transition-state theory, at kT/h over the highest in free energy of the top and the two sides, with no tunnelling, diffusion or count of equivalent paths. Where two fragments meet, a constant is per site, and is to be multiplied by both coverages. The adsorbate's atoms vibrate harmonically on a rigid slab, with imaginary modes and those under 50 cm⁻¹ raised to that, which understates the entropy of what is loosely bound.", "°C": [200, 300, 400], "forward": {"rev-vdW-DF2_zero_point_change_to_the_top_eV": -0.05, "rev-vdW-DF2_prefactor_over_the_top_at_300_°C_per_s": "2.6e+13", "log10_rate_constant_per_s": {"rev-vdW-DF2": [10.2, 10.8, 11.3], "r²SCAN+rVV10": [10.1, 10.8, 11.2], "optB88-vdW": [10.8, 11.3, 11.7], "RPBE": [10.5, 11.1, 11.5], "range": [0.7, 0.5, 0.5], "range_without_RPBE": [0.7, 0.5, 0.5]}}, "backward": {"rev-vdW-DF2_zero_point_change_to_the_top_eV": -0.02, "rev-vdW-DF2_prefactor_over_the_top_at_300_°C_per_s": "5.1e+12", "log10_rate_constant_per_s": {"rev-vdW-DF2": [11.4, 11.7, 11.9], "r²SCAN+rVV10": [10.7, 11.1, 11.4], "optB88-vdW": [11.0, 11.3, 11.5], "RPBE": [11.9, 12.1, 12.2], "range": [1.2, 1.0, 0.8], "range_without_RPBE": [0.7, 0.6, 0.5]}}, "from_the_gas": {"about": "Of an ideal gas that is trapped at every collision, and then either leaves or takes this step, on 15 sites a nm².", "collisions_per_site_and_s_at_10_Pa": [12000.0, 11000.0, 10000.0], "log10_chance_per_collision": {"rev-vdW-DF2": [-0.9, -1.1, -1.2], "r²SCAN+rVV10": [0.0, -0.1, -0.1], "optB88-vdW": [-0.2, -0.4, -0.6], "RPBE": [-5.6, -5.0, -4.5], "range": [5.6, 4.9, 4.4], "range_without_RPBE": [0.9, 1.0, 1.1]}}}, "in_rev-vdW-DF2": {"apart": {"CO2*": "O to 1 Si; C to 1 Si", "CO*": "C to 1 Si", "O*": "O to 2 Si"}, "along_the_path": {"before": {"eV_against_the_top_on_the_structures_mesh": -0.35, "parting_O1–C2_Å": 1.43, "bonded": "O to 1 Si; C to 1 Si"}, "top": {"eV_against_the_top_on_the_structures_mesh": 0.0, "parting_O1–C2_Å": 2.36, "bonded": "O to 1 Si; C to 1 Si"}, "after": {"eV_against_the_top_on_the_structures_mesh": -0.09, "parting_O1–C2_Å": 3.43, "bonded": "O to 1 Si; C to 1 Si"}}, "at_the_top": {"bonds_to_the_slab_Å": {"O1–Si(s)": [1.58], "C2–Si(s)": [1.93]}, "own_bonds_Å": {"C2–O3": 1.15}, "bader_charge_e": -1.62, "bader_charges_e": {"O1": -1.33, "C2": 0.73, "O3": -1.03}, "work_function_eV": {"clean": 5.07, "with_it": 5.31}, "largest_move_of_a_slab_atom_Å": 0.17, "wavenumbers_cm-1": "90i 33 127 140 271 317 335 807 2009", "structure_Å": "O1 0.00 0.00 1.52; C2 -1.88 -1.42 1.71; O3 -2.07 -1.41 2.84; Si(s) 0.13 0.56 0.05; Si(s) -2.15 -1.90 -0.14"}}, "notes": ["No barrier was sought between the gas and its adsorbed state."], "notes_on_the_results": {"doubts": ["O* moves an atom of the slab by 1.6 Å, so it doesn't simply lie on the face as that was cut."]}, "run_times": ["a search for a fragment's poses with the learned potential PET-MAD (99 atoms): 809 s on 16 vCPUs (Intel Xeon).", "a search for a step's saddles with the learned potential PET-MAD (99 atoms): 660 s on 16 vCPUs (AMD EPYC).", "rev-vdW-DF2 search for a saddle and its ends in our DFT code, with the learned potential PET-MAD choosing the steps (99 atoms): 1,529 s on 16 vCPUs (Intel Xeon).", "rev-vdW-DF2 relaxation of a slab in our DFT code (96 atoms): 43 s on 16 vCPUs (AMD EPYC).", "rev-vdW-DF2 single point on a slab in our DFT code, with a search for lower electronic states, 3 runs (96 to 99 atoms): 25 to 295 s each on 16 vCPUs (AMD EPYC).", "r²SCAN+rVV10 single point on a slab in our DFT code, with a search for lower electronic states, 2 runs (96 to 99 atoms): 137 to 222 s each on 16 vCPUs (AMD EPYC, Intel Xeon).", "optB88-vdW single point on a slab in our DFT code, with a search for lower electronic states, 2 runs (96 to 99 atoms): 42 to 65 s each on 16 vCPUs (AMD EPYC, Intel Xeon).", "RPBE single point on a slab in our DFT code, with a search for lower electronic states, 2 runs (96 to 99 atoms): 25 to 44 s each on 16 vCPUs (AMD EPYC).", "searches for saddles and their ends with a learned potential, and not DFT (99 atoms): 8 s on one shared H100.", "rev-vdW-DF2 force constants of an adsorbate by finite differences in our DFT code (99 atoms): 658 s on 16 vCPUs (AMD EPYC)."]}